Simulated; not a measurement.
{"formula": "Ba2TiAs2", "space_group": "Ibam", "property": "electric field gradients and quadrupole couplings", "method": {"name": "r²SCAN+rVV10", "program": "dft", "known_error": "In our tests on 74 crystals, none a known magnet or with a U, 83 quadrupole couplings lay typically 10% from the measured ones, but small ones can be far off, and in four salts with nearly degenerate d orbitals Fe's Mössbauer splittings were mostly 1.6 to 3 times too large."}, "notes": ["The gradients are for atoms at rest. Vzz is the tensor's principal value of largest size. A coupling is the size of eQVzz/h, for the isotope's tabulated quadrupole moment Q (Stone, IAEA, INDC(NDS)-0833, 2021).", "The gradients are those of the magnetic state, whose order, uneven filling of the orbitals or slight distortion can give a site a gradient or an asymmetry that the structure's symmetry forbids. Where it makes a site's atoms differ, the largest is given. An NQR line leaves out the hyperfine field of that order, which would split it.", "The remaining notes are on the crystal's structure and ground state.", "r²SCAN+rVV10 can give a metal moments that are too large, or that the real one lacks, and can choose the wrong order."], "caution": "Some of these results are doubtful; see the notes after them.", "values": {"sites": {"Ba": {"Vzz_1e21_V_per_m2": -4.54, "asymmetry": 0.13, "isotope": "137Ba", "quadrupole_coupling_size_MHz": 25.9, "highest_NQR_line_MHz": 13.0}, "Ti": {"Vzz_1e21_V_per_m2": -3.53, "asymmetry": 0.35, "isotope": "49Ti", "quadrupole_coupling_size_MHz": 21.1, "highest_NQR_line_MHz": 4.46}, "As": {"Vzz_1e21_V_per_m2": 6.49, "asymmetry": 0.51, "Vzz_axis": "at 87° to its shortest bond (to Ti)", "isotope": "75As", "quadrupole_coupling_size_MHz": 48.8, "highest_NQR_line_MHz": 25.5}}}, "structure": {"cell": {"a": 7.061, "b": 13.414, "c": 6.418}, "sites": [["Ba", "8j", 0.1766, 0.3535, 0], ["Ti", "4a", 0, 0, 0.25], ["As", "8j", 0.2015, 0.1045, 0]], "relaxed_in": "r²SCAN+rVV10", "starting_structure": "a calculated one from the Alexandria database"}, "ground_state": {"method": "r²SCAN+rVV10", "program": "dft", "energy_above_hull_meV_per_atom": 92, "magnetic_order": "antiferromagnetic"}, "notes_on_the_results": {"notes": ["By Löwdin's projections, As's p orbital along the axis of Vzz holds 1.32 electrons, and the two across it 1.34 each on average. These counts move charge from anions to cations, so they compare only between sites with like neighbours, and to about 0.03 electron. In our tests an imbalance of under 0.2 electron followed the gradient poorly.", "At Ba and Ti, a coarser mesh of k-points may change the gradient by up to a quarter, or by 0.04 × 10²¹ V/m² where it is small."]}, "run_times": {"this_property": ["r²SCAN+rVV10 single point with electric field gradients, 2 runs (20 atoms, spin-polarised): 72 s (192 k-points) and 6.8 min (400 k-points) on 16 vCPUs.", "r²SCAN+rVV10 single point (20 atoms, 192 k-points, spin-polarised): 4.6 min on 16 vCPUs (Intel Xeon).", "Together these used 3.4 vCPU-hours."]}}